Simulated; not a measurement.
{"material": "amorphous Sb₂₇S₇₃", "nominal_atomic_percent": {"S": 73.0, "Sb": 27.0}, "how_its_cells_were_made": "A learned potential (a NEP) cooled 6 melts of about 100 atoms (starting temperature 1200 K) at 0.7 to 2.1 K/ps, under 0.3 GPa, and another, PET-MAD, annealed them. VASP, in r²SCAN+rVV10 without spin, then relaxed each glass's atoms and volume at 0 K. The melts were cooled under a load, which was chosen to bring six trial glasses near their measured densities. So fast a quench leaves more disorder than a real glass has, and the composition may really crystallise or unmix.", "cell": "Number 1 of 5. One cell's values scatter about the glass's.", "atoms_in_the_cell": {"S": 71, "Sb": 26}, "structure": {"method": "A learned potential's quench, last relaxed in r²SCAN+rVV10 by our DFT code.", "cubic_cell_side_angstrom": 13.785, "positions_angstrom": {"S": [[10.78, 10.55, 10.8], [6.99, 12.48, 4.13], [0.49, 9.53, 12.25], [11.57, 0.42, 11.38], [10.04, 12.57, 5.31], [0.19, 11.89, 7.02], [4.31, 10.14, 2.17], [8.28, 2.23, 5.24], [8.92, 11.87, 3.74], [0.57, 13.09, 5.28], [12.06, 13.62, 1.37], [6.64, 6.77, 3.71], [8.23, 6.49, 0.43], [7.94, 1.39, 7.03], [13.11, 7.64, 9.49], [0.4, 2.78, 13.38], [3.37, 3.13, 8.89], [12.15, 7.05, 7.76], [3.66, 9.76, 6.86], [4.43, 11.33, 11.81], [2.39, 8.79, 10.04], [11.65, 0.23, 7.72], [12.25, 7.17, 2.44], [8.82, 6.75, 9.64], [4.35, 1.43, 13.46], [8.52, 13.25, 9.5], [4.38, 4.48, 2.49], [8.37, 5.79, 6.76], [6.8, 12.87, 0.92], [2.54, 2.72, 4.94], [13.7, 4.05, 9.08], [9.56, 4.92, 3.4], [2.57, 12.1, 11.66], [1.29, 8.37, 4.66], [1.12, 0.66, 9.36], [13.61, 5.01, 5.12], [3.76, 13.25, 6.62], [9.77, 1.85, 0.25], [0.87, 7.59, 12.9], [2.74, 7.61, 0.01], [12.91, 10.31, 13.6], [7.84, 2.3, 0.74], [4.09, 6.59, 12.62], [5.16, 4.44, 6.11], [6.95, 11.28, 7.17], [9.42, 3.97, 11.92], [12.63, 10.4, 6.86], [11.83, 1.84, 4.28], [6.25, 10.95, 5.25], [9.4, 10.17, 0.5], [6.3, 9.6, 1.96], [1.5, 12.02, 2.0], [2.41, 6.26, 7.56], [4.72, 0.31, 9.74], [3.84, 0.07, 3.24], [1.17, 5.0, 1.79], [3.03, 3.35, 10.87], [11.32, 7.38, 12.4], [7.48, 4.55, 11.62], [10.15, 0.35, 1.75], [9.41, 9.0, 5.72], [5.27, 10.91, 9.94], [7.53, 5.1, 9.64], [5.18, 2.11, 8.88], [1.46, 3.02, 1.43], [5.81, 3.19, 3.05], [12.41, 10.45, 3.25], [7.87, 8.47, 9.04], [0.83, 0.85, 13.07], [5.49, 7.86, 11.84], [10.86, 3.61, 6.93]], "Sb": [[7.47, 4.69, 4.77], [6.62, 0.8, 12.89], [11.46, 4.99, 8.91], [9.54, 10.99, 7.18], [7.09, 10.63, 13.67], [10.38, 5.52, 13.68], [2.83, 12.02, 4.61], [4.89, 2.02, 5.21], [3.03, 11.73, 8.32], [7.33, 8.02, 6.55], [9.83, 1.52, 8.78], [1.51, 8.56, 7.23], [12.65, 4.81, 2.88], [2.76, 0.87, 11.39], [8.92, 7.21, 2.73], [3.14, 5.08, 4.67], [12.93, 13.02, 9.65], [13.09, 2.79, 6.25], [9.44, 8.89, 12.12], [12.62, 8.45, 4.69], [9.7, 12.63, 11.57], [13.63, 0.81, 3.08], [3.9, 12.43, 1.18], [4.67, 8.41, 9.48], [1.3, 6.1, 9.79], [0.45, 9.77, 1.81]]}}, "density": {"method": "The volume that VASP's r²SCAN+rVV10 gave after the learned potential's quench.", "known_error": "It was about 4% under the measured density in 32 chalcogenide glasses and films.", "g_per_cm3": 3.45}, "thermal_conductivity": {"method": "Calculated by the harmonic theory of Allen and Feldman, in r²SCAN+rVV10 without spin, by our plane-wave PAW DFT code. That relaxed the cell's atoms again at its volume, to 0.003 eV/Å, and found its force constants by perturbation theory, at 300 eV and Γ. They were interpolated to 4×4×4 wavevectors, with the long-ranged forces of the Born charges. A mode's diffusivity sums its couplings to the others by the heat flux, and we gave that sum's delta function a Gaussian's standard deviation of 0.53 meV, which is four spacings of the lower half of the modes. The modes have Bose–Einstein statistics, and the structure is frozen at every temperature. Anharmonicity, the long free paths of sound waves, any electrons' heat and a film's interfaces are left out.", "known_error": "It usually reads low, and it failed its check on changes. For about 35 chalcogenide glasses and films at room temperature, it gave a median of about 0.75 of the measured value, and 0.6 to 1.15 for eight in ten. Most bulk selenides read about 0.7, as did Ge₂Sb₂Te₅, the best-measured film, while one laboratory's films and two Te-rich glasses mostly read high. It followed the changes among bulk Ge–Ga–Se glasses, but among like tellurides it did worse than assuming none. Other temperatures are unchecked, and many such glasses soften or crystallise below 600 K.", "at_300_k_w_per_m_k": 0.19, "along_x_y_and_z_at_300_k_w_per_m_k": [0.183, 0.178, 0.21], "by_temperature_w_per_m_k": {"100 K": 0.161, "150 K": 0.176, "200 K": 0.184, "250 K": 0.188, "300 K": 0.19, "400 K": 0.193, "500 K": 0.194, "600 K": 0.195}}, "notes_on_the_results": {"remarks": ["1 of the 6 melts showed Bragg peaks at first, and ended amorphous only when cooled again, faster.", "One melt gave no relaxation. The relaxation stalled."]}, "run_times": ["r²SCAN+rVV10 relaxation, perturbation theory with a field and Allen–Feldman sums in our DFT code (97 atoms): 569 s on 16 vCPUs (AMD EPYC)."]}